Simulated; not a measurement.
{"series": "Joins of Rh(111) and Ir(111)", "what_changes": "the share of the two first planes' atoms that have changed places", "about": "These values are gathered from the members' own records, and the series may have further members that aren't given here. A pair of members is compared in the methods that have both. The methods disagree on it if two put it in opposite orders, each by more than any stated margin, and it's otherwise too close to tell if one is within that margin. Signs are counted likewise. A percentage is null where the mean size is within the margin. Agreement between methods doesn't show that they're right.", "quantities": [{"quantity": "the specific resistance at 300 K, in fΩ m²", "methods_and_checks": ["Landauer transmission at zero bias between perfect leads, by plane-wave DFT, with every method on one structure. The value is 1/G − (1/G₁ + 1/G₂)/2, where G₁ and G₂ are the ballistic conductances of the two leads alone. This method missed its lab check. On sharp joins of 27 pairs of elemental metals, the main method differed from the resistances measured in cold, mostly sputtered multilayers by a factor of 1.8 on average, with 16 too high, and several off by over threefold. A magnet counted by a quarter of the sum of its two spins' resistances. Without the 4 pairs that mix most in those samples the mean factor was 1.6. Where two pairs' measurements differ by over 75%, it ordered them rightly 83% of the time. Through a layer of h-BN it was many orders of magnitude under the one measurement, whose transferred sheet may not have been in clean contact. We found no usable measurement for a conducting liner, a residue or a compound's join."], "members": [{"member": "none", "note": "4:4 cells of Rh:Ir, with their closest rows 0° apart and strains of up to 0.6%.", "r²SCAN": 0.0653, "PBEsol": 0.0583, "LAK": 0.0795, "PBEsol+SOC": 0.0755}, {"member": "about 25%", "note": "8:8 cells of Rh:Ir, with their closest rows 0° apart and strains of up to 0.6%. Other samples, in r²SCAN: 0.0715 (0.00 J/m² higher) and 0.0718 (0.00 J/m² higher).", "r²SCAN": 0.072, "PBEsol": 0.0639, "LAK": 0.0865, "PBEsol+SOC": 0.083}, {"member": "about 50%", "note": "8:8 cells of Rh:Ir, with their closest rows 0° apart and strains of up to 0.6%. Other samples, in r²SCAN: 0.0787 (0.00 J/m² higher) and 0.0798 (0.01 J/m² higher).", "r²SCAN": 0.076, "PBEsol": 0.0683, "LAK": 0.0905, "PBEsol+SOC": 0.0901}], "agreement": {"margin": 0.02, "all methods": {"on_each_member's_sign": {"agree": 3, "disagree": 0}, "on_each_pair's_order": {"agree": 0, "disagree": 0, "too_close_to_tell": 3}}, "PBEsol against r²SCAN": {"on_each_member's_sign": {"agree": 3, "disagree": 0}, "on_each_pair's_order": {"agree": 0, "disagree": 0, "too_close_to_tell": 3}, "mean_difference": -0.0076, "mean_absolute_difference_as_percent_of_the_mean_size": 10.7, "mean_absolute_difference_in_changes_between_members_as_percent_of_their_mean_size": null}, "LAK against r²SCAN": {"on_each_member's_sign": {"agree": 3, "disagree": 0}, "on_each_pair's_order": {"agree": 0, "disagree": 0, "too_close_to_tell": 3}, "mean_difference": 0.0144, "mean_absolute_difference_as_percent_of_the_mean_size": 20.3, "mean_absolute_difference_in_changes_between_members_as_percent_of_their_mean_size": null}, "PBEsol+SOC against r²SCAN": {"on_each_member's_sign": {"agree": 3, "disagree": 0}, "on_each_pair's_order": {"agree": 0, "disagree": 0, "too_close_to_tell": 3}, "mean_difference": 0.0118, "mean_absolute_difference_as_percent_of_the_mean_size": 16.5, "mean_absolute_difference_in_changes_between_members_as_percent_of_their_mean_size": null}}}, {"quantity": "the work of adhesion (the least, where several interfaces were parted), in J/m²", "methods_and_checks": ["Plane-wave DFT, at 0 K, with the other methods as single points. Works of adhesion missed our lab check, on 12 similar pairs, nearly all with Cu. Clean cells at 0 K differed from the measurements, most of which were made hot, by 99% of their size on average (10 too high)."], "members": [{"member": "none", "note": "4:4 cells of Rh:Ir, with their closest rows 0° apart and strains of up to 0.6%.", "r²SCAN": 4.81, "PBEsol": 5.18, "RPBE": 3.96}, {"member": "about 25%", "note": "8:8 cells of Rh:Ir, with their closest rows 0° apart and strains of up to 0.6%.", "r²SCAN": 4.87, "PBEsol": 5.25, "RPBE": 4.01}, {"member": "about 50%", "note": "8:8 cells of Rh:Ir, with their closest rows 0° apart and strains of up to 0.6%.", "r²SCAN": 4.92, "PBEsol": 5.3, "RPBE": 4.05}], "agreement": {"margin": 0.05, "all methods": {"on_each_member's_sign": {"agree": 3, "disagree": 0}, "on_each_pair's_order": {"agree": 1, "disagree": 0, "too_close_to_tell": 2}}, "PBEsol against r²SCAN": {"on_each_member's_sign": {"agree": 3, "disagree": 0}, "on_each_pair's_order": {"agree": 2, "disagree": 0, "too_close_to_tell": 1}, "mean_difference": 0.377, "mean_absolute_difference_as_percent_of_the_mean_size": 7.7, "mean_absolute_difference_in_changes_between_members_as_percent_of_their_mean_size": 9.1}, "RPBE against r²SCAN": {"on_each_member's_sign": {"agree": 3, "disagree": 0}, "on_each_pair's_order": {"agree": 1, "disagree": 0, "too_close_to_tell": 2}, "mean_difference": -0.86, "mean_absolute_difference_as_percent_of_the_mean_size": 17.7, "mean_absolute_difference_in_changes_between_members_as_percent_of_their_mean_size": 18.2}}}]}